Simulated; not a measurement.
{"formula": "TiS3", "space_group": "P2_1/m", "property": "relaxed structure and ground state", "method": {"name": "r²SCAN0", "program": "dft", "in_general": "The crystal is relaxed with density functional theory in a plane-wave PAW code, using r²SCAN0, a hybrid of r²SCAN with a quarter of exact exchange, with spin. DFT starts from a learned potential's guess (PET-MAD or PET-OMat) where that lies near the starting structure, and from the starting structure too where the guess goes far. A few collinear magnetic orders are tried wherever a moment survives, and the relaxation keeps the starting symmetry unless such an order lowers it. All this is at 0 K, for perfectly ordered crystals, without zero-point energy, spin–orbit coupling, a Hubbard U or long-range dispersion forces. Here r²SCAN relaxes each crystal first and searches its magnetic orders. r²SCAN0 then relaxes it again on a coarser k-mesh, and its energy is corrected to the usual mesh by the change that r²SCAN shows between the two. In HSE06, where we tested it, that leaves an error of about 2 meV per atom in an insulator, and up to 20 in a metal. Where both functionals give a crystal no moments and a gap of over 0.15 eV, and r²SCAN shows that the coarser mesh displaces its structure, that is corrected in the same way."}, "structure": {"cell": {"a": 5.018, "b": 3.397, "c": 9.031, "beta": 97.6}, "sites": [["Ti", "2e", 0.2152, 0.25, 0.3522], ["S", "2e", 0.0257, 0.25, 0.8134], ["S", "2e", 0.6241, 0.25, 0.8141], ["S", "2e", 0.7385, 0.25, 0.4521]], "relaxed_in": "r²SCAN0", "starting_structure": "a measured one from the Crystallography Open Database", "before_relaxation": {"space_group": "P2_1/m", "cell": {"a": 4.948, "b": 3.379, "c": 8.748, "beta": 97.62}, "sites": [["Ti", "2e", 0.2128, 0.25, 0.349], ["S", "2e", 0.0386, 0.25, 0.8236], ["S", "2e", 0.6117, 0.25, 0.827], ["S", "2e", 0.7399, 0.25, 0.4486]]}}, "values": {"volume_Å3_per_atom": 19.07, "density_g_per_cm3": 3.14, "band_gap_eV": 1.92, "least_direct_gap_eV": 1.92, "magnetic_order": "none"}, "measured": ["Measured at 293 K: a = 4.948 Å, b = 3.379 Å, c = 8.748 Å and β = 97.62° (Lipatov et al., Nanoscale, 2015; COD 1520546). The relaxed volume is 5.3% larger. In the measured cell, the relaxed fractional coordinates put every atom within 0.14 Å of its measured place."], "notes_on_the_results": {"notes": ["Relaxed TiS₃: space group P2_1/m, 8 atoms in the primitive cell, 19.07 Å³ per atom, 3.14 g/cm³", "Neighbours: Ti has 8 S at 2.44 to 2.67 Å. S1 has 1 S at 2.02 Å and 2 Ti at 2.47 Å. S2 has 1 S at 2.02 Å and 2 Ti at 2.47 Å. S3 has 4 Ti (2 at 2.44, 1 at 2.66 and 1 at 2.67 Å). The shortest Ti–Ti distance is 3.40 Å.", "The strongest bonds, judged by their lengths, form layers, and the shortest contact between those is S–S at 3.81 Å.", "Formation energy: −1.191 eV per atom, from ω-Ti (space group P6/mmm; r²SCAN0 puts this form 25 meV per atom lower than hcp Ti) and orthorhombic S₈ (space group Fddd).", "Magnetism: no moments. No lower state with moments came from a search in r²SCAN, or from a start with high spins in r²SCAN0.", "r²SCAN had relaxed the crystal to 19.28 Å³ per atom.", "Band gap (r²SCAN0): 1.92 eV, direct, at the zone-boundary point k = (0, 0, 0.5). The valence bands are as high at Γ, to within 0.01 eV. On this structure r²SCAN's gap is 0.45 eV, and direct. Here k is in the reciprocal axes of the conventional cell."]}, "run_times": {"this_calculation": ["r²SCAN single point, 6 runs (8 atoms): from 3 s (80 k-points, light settings) to 7 s (256 k-points) on 4 vCPUs (AMD EPYC), summing to 30 s.", "r²SCAN relaxation, 2 runs (8 atoms): 6 s (252 k-points, 2 steps) and 16 s (126 k-points, 8 steps) on 16 vCPUs (Intel Xeon).", "r²SCAN0 single point, 3 runs (8 atoms): from 13 s (70 k-points) to 19 s (70 k-points, spin-polarised) on 16 vCPUs, summing to 48 s.", "r²SCAN0 single point, 2 runs (8 atoms, 70 k-points): 45 s and 3.4 min (spin-polarised) on 16 vCPUs (Intel Xeon).", "PBEsol+U single point (8 atoms, 18 k-points, spin-polarised): 3 s on 4 vCPUs (AMD EPYC).", "r²SCAN0 relaxation (8 atoms, 70 k-points, 6 steps): 38 s on 16 vCPUs (AMD EPYC).", "r²SCAN single point with band energies (8 atoms, 150 k-points, bands at 243 k-points): 6 s on 16 vCPUs (AMD EPYC).", "r²SCAN single point with band energies, 2 runs (8 atoms, 150 k-points): 5 s (bands at 22 k-points) and 5 s (bands at 11 k-points) on 4 vCPUs (AMD EPYC).", "r²SCAN0 single point with band energies (8 atoms, 120 k-points, bands at 1 k-point): 53 s on 16 vCPUs (AMD EPYC).", "Together these used 1.9 vCPU-hours."]}}